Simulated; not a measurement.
{"formula": "ScMg2Rh4In", "space_group": "P4/mmm", "property": "electric field gradients and quadrupole couplings", "method": {"name": "r²SCAN", "program": "dft", "known_error": "In our tests on 74 crystals, 83 quadrupole couplings of various elements lay typically 10% from the measured ones, and within 25% four times in five, though small ones can be far off."}, "notes": ["The gradients are for atoms at rest. Vzz is the tensor's principal value of largest size. A coupling is the size of eQVzz/h, for the isotope's tabulated quadrupole moment Q (Stone, IAEA, INDC(NDS)-0833, 2021). A site's number counts its element's sites in the structure's order.", "Spin–orbit coupling is left out, which can move the gradients at and beside In. In our tests it moved some heavy elements' by next to nothing, and Bi's in Bi₂Se₃ by over half."], "caution": "Some of these results are doubtful; see the notes after them.", "values": {"sites": {"Sc": {"Vzz_1e21_V_per_m2": 0.53, "asymmetry": 0.0, "isotope": "45Sc", "quadrupole_coupling_size_MHz": 2.84, "highest_NQR_line_MHz": 0.609}, "Mg1": {"Vzz_1e21_V_per_m2": -0.23, "asymmetry": 0.0, "isotope": "25Mg", "quadrupole_coupling_size_MHz": 1.12, "highest_NQR_line_MHz": 0.336}, "Mg2": {"Vzz_1e21_V_per_m2": 0.43, "asymmetry": 0.0, "isotope": "25Mg", "quadrupole_coupling_size_MHz": 2.09, "highest_NQR_line_MHz": 0.627}, "Rh": {"Vzz_1e21_V_per_m2": 2.66, "asymmetry": 0.84}, "In": {"Vzz_1e21_V_per_m2": 0.91, "asymmetry": 0.0, "Vzz_axis": "along c", "isotope": "115In", "quadrupole_coupling_size_MHz": 17.0, "highest_NQR_line_MHz": 2.83}}}, "structure": {"cell": {"a": 4.439, "c": 6.32}, "sites": [["Sc", "1a", 0, 0, 0], ["Mg", "1b", 0, 0, 0.5], ["Mg", "1c", 0.5, 0.5, 0], ["Rh", "4i", 0, 0.5, 0.2488], ["In", "1d", 0.5, 0.5, 0.5]], "relaxed_in": "r²SCAN", "starting_structure": "a guess, made by putting other elements into another crystal's structure, and relaxing or resizing it with learned potentials"}, "ground_state": {"method": "r²SCAN", "program": "dft", "energy_above_hull_meV_per_atom": 0, "magnetic_order": "none"}, "notes_on_the_results": {"notes": ["At In, a coarser mesh of k-points changes the gradient by 6%.", "By Löwdin's projections, In's p orbital along the axis of Vzz holds 0.84 electrons, and the two across it 0.86 each on average. These counts move charge from anions to cations, so they compare only between sites with like neighbours, and to about 0.03 electron. In our tests an imbalance of under 0.2 electron followed the gradient poorly.", "At Sc, Mg1, Mg2 and Rh, a coarser mesh of k-points may change the gradient by up to a quarter, or by 0.04 × 10²¹ V/m² where it is small.", "Where the asymmetry is near 1, Vzz's sign and axis say little."]}, "run_times": {"this_property": ["r²SCAN single point with electric field gradients (8 atoms, 3,042 k-points): 13 s on 16 vCPUs (AMD EPYC).", "r²SCAN single point with electric field gradients (8 atoms, 1,372 k-points): 25 s on 4 vCPUs (AMD EPYC).", "r²SCAN single point (8 atoms, 720 k-points): 23 s on 4 vCPUs (AMD EPYC).", "Together these used 6.7 vCPU-minutes."]}}